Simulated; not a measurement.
{"material": "amorphous Hf₇₇Si₂₃ oxynitride with 25% N", "nominal_atomic_percent": {"Hf": 27.72, "N": 16.0, "O": 48.0, "Si": 8.28}, "how_its_cells_were_made": "The learned potential PET-MAD-S 1.6 cooled 6 melts of about 100 atoms (starting temperature 4300 to 4500 K) at 96 to 98 K/ps, with its pressure corrected to DFT's, to 45% of their starting temperature, and then to 300 K in a few ps. VASP, in r²SCAN+rVV10 without spin, then relaxed each glass's atoms and volume at 0 K. Springs kept the hot anions from pairing. So fast a quench leaves more disorder than a real glass has, and the composition may really crystallise or unmix.", "cell": "Number 4 of 6. One cell's values scatter about the glass's.", "atoms_in_the_cell": {"Hf": 28, "N": 16, "O": 48, "Si": 8}, "structure": {"method": "A learned potential's quench, last relaxed in r²SCAN+rVV10 by our DFT code.", "cubic_cell_side_angstrom": 10.798, "positions_angstrom": {"Hf": [[1.59, 9.59, 0.44], [9.45, 5.49, 1.14], [4.38, 0.04, 10.62], [6.14, 1.37, 5.16], [2.45, 8.22, 8.3], [8.42, 10.78, 10.64], [3.83, 5.22, 9.08], [6.96, 2.61, 2.53], [10.19, 7.02, 9.19], [10.07, 8.63, 2.1], [6.41, 7.74, 0.26], [1.2, 3.43, 2.98], [3.42, 8.49, 2.9], [2.08, 6.22, 1.04], [6.42, 6.78, 7.99], [1.81, 2.51, 6.85], [3.29, 10.71, 6.1], [3.92, 3.48, 4.53], [4.72, 2.22, 7.96], [10.22, 3.2, 8.95], [10.74, 10.69, 8.65], [6.79, 4.41, 10.45], [8.64, 6.97, 4.58], [6.87, 10.12, 7.85], [0.83, 5.56, 6.15], [10.17, 0.9, 2.23], [6.77, 10.07, 2.39], [0.6, 10.02, 5.11]], "N": [[7.16, 8.84, 4.17], [1.39, 8.09, 1.82], [0.92, 2.05, 1.53], [10.25, 10.24, 0.72], [5.67, 6.07, 9.8], [5.99, 3.49, 4.25], [3.48, 1.91, 0.16], [8.7, 10.15, 8.67], [4.56, 7.82, 4.71], [3.23, 3.33, 2.64], [6.59, 2.15, 7.08], [4.09, 6.66, 7.51], [5.91, 0.96, 3.05], [6.88, 4.99, 6.71], [9.73, 8.7, 5.03], [4.17, 1.89, 5.76]], "O": [[9.81, 0.55, 5.37], [9.58, 1.53, 9.86], [3.75, 9.26, 7.31], [3.35, 4.6, 0.3], [10.11, 7.3, 0.4], [8.03, 2.06, 4.28], [8.07, 3.78, 8.83], [2.94, 1.12, 7.83], [1.6, 1.04, 5.44], [0.4, 10.22, 3.08], [8.23, 1.23, 1.5], [9.04, 3.04, 6.48], [3.25, 10.11, 1.52], [1.13, 9.74, 7.13], [3.23, 9.27, 9.92], [7.6, 6.16, 0.59], [0.76, 6.87, 7.69], [6.27, 10.69, 0.37], [0.67, 8.8, 9.46], [8.41, 6.91, 8.42], [1.88, 3.89, 5.08], [2.29, 6.66, 5.37], [0.55, 4.1, 7.44], [4.57, 5.28, 5.29], [8.23, 3.85, 1.21], [9.29, 6.8, 2.75], [5.31, 3.6, 9.31], [10.41, 2.6, 3.97], [6.5, 8.36, 6.67], [1.19, 3.14, 9.88], [3.29, 3.78, 7.72], [8.0, 8.92, 1.0], [0.61, 5.03, 1.93], [3.51, 6.61, 2.24], [0.2, 1.64, 7.72], [8.72, 10.37, 3.21], [9.94, 5.66, 5.24], [2.5, 9.52, 4.53], [5.61, 3.46, 1.15], [5.22, 10.3, 5.44], [2.44, 6.62, 9.86], [10.11, 5.11, 9.98], [1.41, 0.53, 10.06], [7.6, 10.67, 5.96], [5.37, 8.57, 1.82], [6.37, 8.6, 9.24], [6.95, 6.02, 4.2], [5.36, 0.41, 8.79]], "Si": [[9.37, 2.1, 5.15], [7.58, 3.5, 7.25], [8.49, 9.87, 4.8], [1.74, 1.96, 0.02], [3.86, 6.74, 5.79], [5.82, 8.75, 5.19], [3.94, 3.29, 1.1], [6.24, 4.93, 5.11]]}}, "density": {"method": "The volume that VASP's r²SCAN+rVV10 gave after the learned potential's quench.", "known_error": "It was 4% from the measured density (root mean square) in 45 oxide glasses and dense films.", "g_per_cm3": 8.2}, "thermal_conductivity": {"method": "Calculated by the harmonic theory of Allen and Feldman, in r²SCAN+rVV10 without spin, by our plane-wave PAW DFT code. That relaxed the cell's atoms again at its volume, to 0.003 eV/Å, and found its force constants by perturbation theory, at 500 eV and Γ. They were interpolated to 4×4×4 wavevectors, with the long-ranged forces of the Born charges. A mode's diffusivity sums its couplings to the others by the heat flux, and we gave that sum's delta function a Gaussian's standard deviation of 1.2 meV, which is four spacings of the lower half of the modes. The modes have Bose–Einstein statistics, and the structure is frozen at every temperature. Anharmonicity, the long free paths of sound waves, any electrons' heat and a film's interfaces are left out.", "known_error": "It usually reads low, and it failed its check on films. For about 55 bulk oxide glasses at room temperature, it gave a median 0.8 of the measured value, and 0.65 to 1.1 for eight in ten. About a quarter of those were measured as diffusivities, which we multiplied by our own heat capacities. For 19 oxide and nitride films the median was 0.8 too, but that range was 0.5 to 1.6, and it predicted the changes between one laboratory's films no better than assuming none. In–Zn and In–Ga–Zn oxides read 0.45 to 0.75, and no oxide of Hf or Zr could be checked. Other temperatures are nearly unchecked, and the cold values can be much lower still, as Si₃N₄'s was at 100 K.", "at_300_k_w_per_m_k": 0.749, "along_x_y_and_z_at_300_k_w_per_m_k": [0.777, 0.778, 0.691], "by_temperature_w_per_m_k": {"100 K": 0.37, "150 K": 0.505, "200 K": 0.61, "250 K": 0.689, "300 K": 0.749, "400 K": 0.826, "500 K": 0.871, "600 K": 0.899}}, "dielectric_response": {"method": "Perturbation theory in r²SCAN+rVV10 by our DFT code, on a shifted 2×2×2 mesh, with the ions' part from the harmonic modes at Γ. One soft mode can dominate that part in a cell.", "known_error": "These weren't themselves checked against measurements. In 356 oxide cells both constants were a median 2% above those of a method in VASP, whose static constant erred by about 25% against measured oxides. That one was 1.6 to 1.8 times too high for five of nine films with much La or Zr, and only 0.4 to 0.6 of the four highest measured constants, those of Nb₂O₅, SrTa₂O₆, LaLuO₃ and a bismuth borate.", "electronic_dielectric_constant": 4.56, "static_dielectric_constant": 16.8, "mean_born_charges_e": {"Hf": 4.81, "N": -2.85, "O": -2.45, "Si": 3.56}}, "run_times": ["r²SCAN+rVV10 relaxation, perturbation theory with a field and Allen–Feldman sums in our DFT code (100 atoms): 1,464 s on 16 vCPUs (AMD EPYC)."]}